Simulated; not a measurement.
{"conductor": "Al (fcc)", "boundary": "Σ3 (77-5)/(-1 -1 11)[1-10] asymmetric tilt boundary", "disorientation_deg": 60.0, "series": ["The resistance of grain boundaries in Al (fcc): the misorientation of the (111) twin, on other planes through [1-10]", "The resistance of the Σ3 (77-5)/(-1 -1 11)[1-10] asymmetric tilt boundary in cubic conductors"], "method": "Landauer transmission at zero bias between two semi-infinite perfect crystals, from plane-wave PAW DFT in our DFT code, in r²SCAN, PBEsol and LAK (the meta-GGA of Lebeda, Aschebrock and Kümmel), all on one structure. The junction's potential comes from a slab of 139 atoms, with about 15 Å or more of each crystal, k-points that span 38 Å or more, a Gaussian smearing of 0.1 eV and no search for lower electronic states. Each crystal's potential comes from a bulk run of its own. The plane waves fade out smoothly around 300 eV in r²SCAN, 300 eV in PBEsol and 570 eV in LAK. The conductance per area, G, is averaged over the electrons' energies at 300 K, with the atoms at rest, and is summed over 572 inequivalent k-points in r²SCAN, which the program refined. With G₁ and G₂ the perfect crystals' ballistic conductances, the specific resistance is 1/G − (1/G₁ + 1/G₂)/2, a formula that takes the arriving electrons' directions to be randomised. 1 fΩ m² is 10⁻¹⁵ Ω m². In r²SCAN, PBEsol and LAK we left out the program's second self-consistent run, at 300 K and on refined k-points.", "structure_found_by": "The clean boundary is flat, ordered and at 0 K. 909 trials on interatomic potentials, ranked by the learned potential PET-MAD, proposed its forms. r²SCAN relaxed the best in a periodic bicrystal, whose boundaries are about 14 Å apart, and this is the lowest that ended soundly, or the simplest that ties with it. It was then set between two perfect crystals at r²SCAN's lattice, which were held at the offset of that bicrystal's grains, and r²SCAN relaxed the 20 Å between them again, in a slab with about 7 Å or more of each.", "tests": "On 15 ordered grain boundaries in 11 conductors, 25 Å of each crystal in the slab changed the resistance by at most 0.5%. Relaxing a region about 10 Å thicker around each of those boundaries changed its resistance by at most 2%. As a second code, SIESTA with TBtrans repeated 200 of our smaller ordered boundaries in PBEsol, on the same structures and by the same formula. Of those, 95 had a guest, and 183 were drawn at random. It gave no result on 2 more. Our DFT code's whole resistance differed from SIESTA's by a median 1.3%, and by at most 20%.", "lab_check": "This method missed its lab check. As a share of what measured polycrystals show for each boundary crossed, which is itself uncertain by up to twofold, the median resistance of clean coincidence boundaries was about 90% in Al, 20% in Cu and 20% in Ni. Against less certain measurements it was about 50% in Au and 80% in Mo. Aluminium's coherent twin resisted 9 times as much as in its one measurement, in each of two programs. Earlier studies by this method missed too, as real boundaries in bulk metals resisted more than the calculated ones.", "results": {"r²SCAN": {"specific_resistance_fOhm_m2": 0.236, "conductance_per_fOhm_m2": 1.067, "perfect_crystal's_ballistic_conductance_per_fOhm_m2": {"lower grain": 1.4, "upper grain": 1.46}, "percent_of_channels_reflected": {"lower grain": 23.5, "upper grain": 26.9}, "percent_that_must_reflect_for_want_of_a_channel_at_the_same_wavevector_of_this_cell": {"lower grain": 6.0, "upper grain": 10.0}, "program's_estimate_of_the_k_sum's_error_in_the_conductance_percent": 0.5}, "PBEsol": {"specific_resistance_fOhm_m2": 0.219, "conductance_per_fOhm_m2": 1.131, "perfect_crystal's_ballistic_conductance_per_fOhm_m2": {"lower grain": 1.47, "upper grain": 1.54}, "percent_of_channels_reflected": {"lower grain": 23.1, "upper grain": 26.4}, "percent_that_must_reflect_for_want_of_a_channel_at_the_same_wavevector_of_this_cell": {"lower grain": 5.0, "upper grain": 9.0}, "program's_estimate_of_the_k_sum's_error_in_the_conductance_percent": 0.4}, "LAK": {"specific_resistance_fOhm_m2": 0.239, "conductance_per_fOhm_m2": 1.048, "perfect_crystal's_ballistic_conductance_per_fOhm_m2": {"lower grain": 1.37, "upper grain": 1.43}, "percent_of_channels_reflected": {"lower grain": 23.3, "upper grain": 26.8}, "percent_that_must_reflect_for_want_of_a_channel_at_the_same_wavevector_of_this_cell": {"lower grain": 6.0, "upper grain": 10.0}, "program's_estimate_of_the_k_sum's_error_in_the_conductance_percent": 0.5}}, "range_across_methods_as_percent_of_their_mean": 8.7, "resistivity_that_one_such_boundary_across_a_line_every_10_nm_would_add_uOhm_cm": {"r²SCAN": 2.36, "PBEsol": 2.19, "LAK": 2.39}, "copper_calculated_likewise": {"boundary": "Σ3 (77-5)/(-1 -1 11)[1-10] asymmetric tilt boundary", "specific_resistance_fOhm_m2": {"r²SCAN": 0.121, "PBEsol": 0.121, "LAK": 0.123}, "this_boundary's_over_that": {"r²SCAN": 2.0, "PBEsol": 1.8, "LAK": 1.9}}, "the_boundary": {"about": "In r²SCAN, for the clean boundary in the periodic bicrystal. A bond joins atoms within 3.41 Å. An atom is disturbed if its neighbours lie, as a root mean square, over a tenth of the shortest bond from their places in either grain.", "lattice_constants_A": [3.995, 3.995, 3.995], "energy_J_m2": 0.5, "excess_volume_A3_per_A2": 0.29, "repeat's_area_A2": 44.2, "the_boundary's_plane_is": "no mirror or glide plane", "disturbed_atoms_per_nm2": 27.1, "net_bonds_missing_per_nm2": 6.8, "shortest_distances_A": {"bicrystal": {"Al–Al": 2.7}, "bulk": {"Al–Al": 2.82}}}, "its_electrons": {"method": "r²SCAN", "percent_reflected_at_0.15_eV_below_the_Fermi_level_at_it_and_0.15_eV_above": [23, 25, 26]}, "structure": {"repeat_in_the_plane_A": [[2.8246, 0.0, 0.0], [-1.4123, 15.6634, 0.0]], "lower_crystal": {"fills_the_heights_below_A": 4.555, "vectors_A": [[-2.8246, 0.0, 0.0], [-1.4123, -15.6634, 0.0], [-1.4123, -2.4196, 0.3602]], "atoms_A": [["Al", 0.0, 9.041, 7.257]]}, "atoms_between_A": [["Al", 0.0, 10.315, 4.745], ["Al", 1.412, 7.896, 5.113], ["Al", 0.0, 5.482, 5.464], ["Al", 1.412, 3.077, 5.826], ["Al", 0.0, 0.645, 6.172], ["Al", 0.0, 13.878, 6.529], ["Al", 1.412, 11.467, 6.918], ["Al", 0.0, 9.034, 7.281], ["Al", 1.412, 6.613, 7.629], ["Al", 0.0, 4.232, 8.026], ["Al", 1.412, 1.791, 8.326], ["Al", 1.412, 15.008, 8.668], ["Al", 0.0, 12.634, 9.093], ["Al", 1.412, 10.182, 9.429], ["Al", 0.0, 7.731, 9.781], ["Al", 1.412, 5.404, 10.268], ["Al", 0.0, 2.929, 10.477], ["Al", 1.412, 0.469, 10.774], ["Al", 1.412, 13.826, 11.331], ["Al", 0.0, 11.346, 11.541], ["Al", 1.412, 8.785, 11.898], ["Al", 1.412, 4.001, 12.633], ["Al", 0.0, 6.502, 12.789], ["Al", 0.0, 1.463, 12.88], ["Al", 1.412, 12.474, 13.712], ["Al", 0.0, 9.982, 13.898], ["Al", 0.0, 14.956, 13.965], ["Al", 1.412, 2.527, 14.926], ["Al", 1.412, 5.294, 15.038], ["Al", 1.412, 8.032, 15.251], ["Al", 1.412, 10.936, 16.002], ["Al", 1.412, 13.692, 16.168], ["Al", 0.0, 0.745, 16.437], ["Al", 0.0, 3.685, 16.962], ["Al", 0.0, 6.452, 17.201], ["Al", 0.0, 9.183, 17.595], ["Al", 0.0, 12.071, 18.063], ["Al", 0.0, 14.839, 18.339], ["Al", 1.412, 1.957, 18.664], ["Al", 1.412, 4.803, 19.085], ["Al", 1.412, 7.568, 19.418], ["Al", 1.412, 10.366, 19.785], ["Al", 1.412, 13.207, 20.185], ["Al", 0.0, 0.332, 20.504], ["Al", 0.0, 3.123, 20.852], ["Al", 0.0, 5.93, 21.239], ["Al", 0.0, 8.72, 21.593], ["Al", 0.0, 11.529, 21.951], ["Al", 0.0, 14.342, 22.323], ["Al", 1.412, 1.476, 22.669], ["Al", 1.412, 4.269, 23.03], ["Al", 1.412, 7.068, 23.394], ["Al", 1.412, 9.87, 23.746], ["Al", 1.412, 12.674, 24.099], ["Al", 1.412, 15.479, 24.464]], "upper_crystal": {"fills_the_heights_above_A": 24.653, "vectors_A": [[2.8246, 0.0, 0.0], [1.4123, 15.6634, 0.0], [0.0, 2.8016, 0.3602]], "atoms_A": [["Al", 0.0, 8.731, 21.591]]}}, "run_times": ["r²SCAN relaxation between two leads, in our DFT code (93 atoms): 21 s on 32 vCPUs (AMD EPYC).", "r²SCAN transmission in our DFT code (139 atoms): 906 s on 32 vCPUs (AMD EPYC 9755).", "PBEsol transmission in our DFT code (139 atoms): 552 s on 32 vCPUs (AMD EPYC).", "LAK transmission in our DFT code (139 atoms): 952 s on 32 vCPUs (AMD EPYC)."]}